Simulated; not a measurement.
{"property": "hyperfine couplings of a paramagnetic defect, as ESR and ENDOR would see them", "host": "diamond", "formula": "C", "defect": "Mg on a site of C next to an interstitial H", "symbol": "Mg_C–H_i", "charge": 1, "spin_S": "1", "method": "Every coupling is calculated by DFT, and not measured, in the plane-wave PAW program VASP 6.6.1 (a patched build), with the tensors as in Szász, Hornos, Marsman and Gali (Phys. Rev. B 88, 075202). Each is under its method's name: the screened hybrid HSE06; DD-PBE0, an unscreened hybrid with a share of 1/ε∞ = 0.173 of exact exchange (with ε∞ from r²SCAN in our DFT code); the meta-GGA r²SCAN; or the GGA PBEsol. With less exact exchange a trapped carrier tends to spread further. The cell has 216 sites, on r²SCAN's lattice from our DFT code, with the Γ point alone, a cutoff of 405 eV and the PAW files C, H and Mg_pv. The starting structure and the spin came from an earlier search over sites, shapes and spins, in r²SCAN and HSE06 in our DFT code. HSE06 relaxed it at that spin, aiming at forces under 0.05 eV/Å. Each method was then made self-consistent at that one structure and spin, from HSE06's orbitals. The contact term includes VASP's perturbative term for the core's polarisation at C, which VASP finds with a GGA's potential in every method. It leaves out the frozen core's polarisation at Mg. The calculation is scalar-relativistic, with no spin–orbit coupling, and so has no g shift and no orbital term. It has no vibrations either. Nuclear spins, moments and abundances are from EasySpin's table, after Stone (IAEA INDC(NDS)-0658 and 0650).", "lab_check": "For nuclei other than transition-metal guests' own, the method passed its check against 73 measured couplings of 45 centres: HSE06's median error in a coupling's size was 7%, with 65 within 30%. DD-PBE0's was 7%, r²SCAN's 10% and PBEsol's 19%. HSE06's median error in 16 measured quadrupole couplings' sizes was 8%, and 58 of 71 centres had the point group of their source's model. Signs weren't checked, and many of the measured values were read from abstracts or from others' tables. Another 8 measured centres have no finished calculation.", "known_error": "In tests in HSE06 on a few centres, the largest coupling of the atom with the most spin changed by up to 7% in a cell twice as large (5 centres, in SiC, AlN, Si₃N₄ and HfO₂), by up to 3% with a higher cutoff and finer grids (9 centres), and by under 1% when relaxed further (10). In the first two of those tests, weaker couplings changed by up to 11% and 6%. All of those were at the Γ point. For five more centres in smaller cells of InGaZnO₄, In₂O₃ and ZnO, three of them at a mean-value point, the higher cutoff and finer grids changed none by over 4%. In narrower gaps the spin reaches further, and the errors are larger: for Se⁺ in Si, in PBEsol, 512 sites on a mesh changed the nearest Si's coupling by about 20%, and a weaker one by over a factor of two. Each PAW file was tested on a few small radicals or free ions, against all-electron X2C in PySCF in the same functional, with the coupling's operator by our own code. Each isotope below has VASP's error in a for the worst test with s-like spin, and for the worst with pure p or d spin, whose a comes from polarisation alone, where there was such a test. Those errors are percentages of the all-electron HSE06 value, and a positive one lies on the side away from zero. With p or d spin, much of r²SCAN's and PBEsol's difference from HSE06 in a is this error in the core's treatment, so b and the atoms' spins compare the functionals more fairly. The field gradients weren't tested in that way. Quadrupole couplings of B, Zn, Ga, Ge and In may be somewhat off. Searching 61 defects again, with three times the random moves, found a lower state at 7 of their 183 stable charges (4%).", "definitions": "Couplings are for H = S·A·I, with the state's whole spin S, and include the sign of the isotope's magnetic moment. The isotropic part a is the contact term. The axial part b is half of the dipolar principal value of largest size, so an axial tensor has a + 2b along its axis and a − b across it. At g = 2, 28.0 MHz splits a line by 1 mT. Vzz is the electric field gradient's principal value of largest size, and η is |Vxx − Vyy|/|Vzz|. In the methods other than HSE06, b and Vzz are from the principal values whose axes lie nearest to HSE06's. An atom's spin is the net spin, in electrons, of all the space that is nearer to it than to any other atom, so a vacancy's is shared among its neighbours. The parts by angular momentum are those within its PAW sphere, which misses much of a diffuse orbital and can take in some of a neighbour's. Places are in Å from the defect's middle. They and the axes are in the Cartesian frame of the primitive cell below. A small v is a vacancy.", "notes": ["Another state, with Sz = 0, was relaxed too, and in HSE06 lies 0.14 eV above this one. That one has opposed spins, and so is a mixture of spin states, whose own energies usually lie further apart."], "structure_in_HSE06": {"in_words": "One Mg lies 0.85 Å from a 4-fold site of C, with 1 H at 1.58 Å and 10 C at 1.82 to 2.59 Å. One H lies between the sites, with 1 C at 1.01 Å. Those two atoms are 1.58 Å apart.", "atoms_as_element_x_y_z_spin": ["Mg -0.46 0.46 -0.45 0.10", "H 0.46 -0.46 0.45 0.04", "C 1.04 -1.04 1.04 -0.01", "C -1.04 1.04 1.18 0.40", "C 1.17 1.04 -1.03 0.40", "C -1.04 -1.17 -1.03 0.40", "C -1.81 1.81 0.10 0.00", "C -1.81 -0.09 -1.80 0.00", "C 0.09 1.81 -1.80 0.00", "C 1.85 -1.85 0.05 0.00", "C 0.05 -1.84 1.85 0.00", "C 1.85 -0.04 1.85 0.00"]}, "spin_on_all_atoms_by_element": {"HSE06": {"C": 1.86, "H": 0.04, "Mg": 0.1}, "DD-PBE0": {"C": 1.86, "H": 0.04, "Mg": 0.1}, "r²SCAN": {"C": 1.87, "H": 0.04, "Mg": 0.1}, "PBEsol": {"C": 1.86, "H": 0.04, "Mg": 0.1}}, "isotopes": {"²⁵Mg": {"I": "5/2", "γ/2π_MHz/T": -2.608, "Q_barn": 0.199, "natural_abundance_percent": 10.0, "tests_on_radicals": {"with s-like spin": {"all_electron_a_in_HSE06_MHz": -177, "VASP's_error_percent": {"HSE06": 0, "r²SCAN": -6, "PBEsol": 0}}, "VASP's_error_in_b_in_HSE06_percent": 1}}, "¹H": {"I": "1/2", "γ/2π_MHz/T": 42.577, "natural_abundance_percent": 99.9885, "tests_on_radicals": {"with s-like spin": {"all_electron_a_in_HSE06_MHz": 1440, "VASP's_error_percent": {"HSE06": 0, "r²SCAN": 1, "PBEsol": 0}}}}, "¹³C": {"I": "1/2", "γ/2π_MHz/T": 10.708, "natural_abundance_percent": 1.07, "tests_on_radicals": {"with s-like spin": {"all_electron_a_in_HSE06_MHz": 288, "VASP's_error_percent": {"HSE06": 1, "r²SCAN": 9, "PBEsol": 5}}, "with pure p spin": {"all_electron_a_in_HSE06_MHz": 83.2, "VASP's_error_percent": {"HSE06": 5, "r²SCAN": 40, "PBEsol": 19}}, "VASP's_error_in_b_in_HSE06_percent": 3}}}, "about_the_shells": "No symmetry was imposed on the runs. The approximate point group has those of the crystal's operations that keep the nearby atoms within 0.07 Å (0.2 Å in a flexible network, if its bonds match), and the main spins and their couplings within 15%, in HSE06 or on a mesh if one was run. Spins and tensors are averaged over it, since the supercell and its k-point often have less symmetry than the defect. Where they split like nuclei by more than that, the group found is too low. A shell is the nuclei of one element that lie about as far from the defect's middle and whose principal values match within about 5% of the largest, by symmetry or by chance. Its values are their mean, and its place, neighbours and axis are those of one of them. Only the defect's own atoms, those with the most spin and the most strongly coupled are given, and none that lies nearly as close to the defect's image in the next cell. The values are for one frozen structure, whose spin can be gathered on fewer atoms than ESR finds. A real centre that hops or tunnels between like distortions shows their average, and one on another of the host's sites may differ.", "approximate_point_group": "C3v", "shells": [{"nucleus": "²⁵Mg", "count": 1, "role": "the defect's own", "place_Å": "-0.46 0.46 -0.45", "from_the_nearest_atom_with_the_most_spin_Å": 1.82, "neighbours": "1 H at 1.58 Å and 10 C at 1.82 to 2.59 Å", "spin_on_each_atom": {"HSE06": 0.1, "DD-PBE0": 0.099, "r²SCAN": 0.096, "PBEsol": 0.096}, "spin_in_its_sphere_in_HSE06": {"s": -0.012, "p": 0.072, "d": 0.041}, "isotropic_a_MHz": {"HSE06": 16.7, "DD-PBE0": 14.2, "r²SCAN": 11.0, "PBEsol": 6.52}, "axial_b_MHz": {"HSE06": 3.29, "DD-PBE0": 3.19, "r²SCAN": 2.98, "PBEsol": 2.84}, "principal_values_in_HSE06_MHz": [23.3, 13.4, 13.4], "axis_of_b_in_HSE06": "0.58 -0.58 0.58", "quadrupole_coupling_eQVzz/h_MHz": {"HSE06": 14.8, "DD-PBE0": 15.1, "r²SCAN": 16.9, "PBEsol": 16.9}, "η_in_HSE06": 0.0}, {"nucleus": "¹H", "count": 1, "role": "the defect's own", "place_Å": "0.46 -0.46 0.45", "from_the_nearest_atom_with_the_most_spin_Å": 2.22, "neighbours": "1 C at 1.01 Å and 1 Mg at 1.58 Å", "spin_on_each_atom": {"HSE06": 0.042, "DD-PBE0": 0.042, "r²SCAN": 0.038, "PBEsol": 0.042}, "spin_in_its_sphere_in_HSE06": {"s": 0.001, "p": -0.001}, "isotropic_a_MHz": {"HSE06": 2.39, "DD-PBE0": 1.79, "r²SCAN": 1.77, "PBEsol": 0.23}, "axial_b_MHz": {"HSE06": -0.35, "DD-PBE0": -0.19, "r²SCAN": -0.06, "PBEsol": 0.19}, "principal_values_in_HSE06_MHz": [2.74, 2.74, 1.69], "axis_of_b_in_HSE06": "0.58 -0.58 0.58"}, {"nucleus": "¹³C", "count": 3, "role": "the one with the most spin in HSE06", "place_Å": "-1.04 -1.17 -1.03", "neighbours": "3 C at 1.47 to 1.53 Å and 1 Mg at 1.83 Å", "spin_on_each_atom": {"HSE06": 0.403, "DD-PBE0": 0.389, "r²SCAN": 0.38, "PBEsol": 0.338}, "spin_in_its_sphere_in_HSE06": {"s": 0.017, "p": 0.27}, "isotropic_a_MHz": {"HSE06": 29.1, "DD-PBE0": 24.9, "r²SCAN": 34.4, "PBEsol": 15.1}, "core's_part_of_a_in_HSE06_MHz": -29.7, "axial_b_MHz": {"HSE06": 25.1, "DD-PBE0": 24.3, "r²SCAN": 24.3, "PBEsol": 20.8}, "principal_values_in_HSE06_MHz": [79.3, 4.24, 3.87], "axis_of_b_in_HSE06": "0.55 0.63 0.55"}, {"nucleus": "¹³C", "count": 6, "place_Å": "-0.86 -2.74 -2.67", "from_the_nearest_atom_with_the_most_spin_Å": 2.28, "neighbours": "4 C at 1.52 to 1.55 Å", "spin_on_each_atom": {"HSE06": 0.039, "DD-PBE0": 0.039, "r²SCAN": 0.041, "PBEsol": 0.039}, "spin_in_its_sphere_in_HSE06": {"s": 0.004, "p": 0.026}, "isotropic_a_MHz": {"HSE06": 13.4, "DD-PBE0": 12.9, "r²SCAN": 14.4, "PBEsol": 11.3}, "core's_part_of_a_in_HSE06_MHz": -2.63, "axial_b_MHz": {"HSE06": 2.77, "DD-PBE0": 2.76, "r²SCAN": 2.86, "PBEsol": 2.63}, "principal_values_in_HSE06_MHz": [18.9, 10.7, 10.6], "axis_of_b_in_HSE06": "0.44 0.65 0.62"}, {"nucleus": "¹³C", "count": 3, "place_Å": "-2.68 -0.94 -2.68", "from_the_nearest_atom_with_the_most_spin_Å": 2.34, "neighbours": "4 C at 1.50 to 1.55 Å", "spin_on_each_atom": {"HSE06": 0.025, "DD-PBE0": 0.025, "r²SCAN": 0.025, "PBEsol": 0.024}, "spin_in_its_sphere_in_HSE06": {"s": 0.003, "p": 0.017}, "isotropic_a_MHz": {"HSE06": 7.84, "DD-PBE0": 7.46, "r²SCAN": 8.35, "PBEsol": 6.33}, "core's_part_of_a_in_HSE06_MHz": -1.71, "axial_b_MHz": {"HSE06": 1.85, "DD-PBE0": 1.84, "r²SCAN": 1.88, "PBEsol": 1.72}, "principal_values_in_HSE06_MHz": [11.5, 6.08, 5.89], "axis_of_b_in_HSE06": "0.63 0.47 0.63"}, {"nucleus": "¹³C", "count": 1, "place_Å": "1.04 -1.04 1.04", "from_the_nearest_atom_with_the_most_spin_Å": 2.94, "neighbours": "1 H at 1.01 Å and 3 C at 1.51 Å", "spin_on_each_atom": {"HSE06": -0.005, "DD-PBE0": -0.003, "r²SCAN": -0.002, "PBEsol": 0.002}, "spin_in_its_sphere_in_HSE06": {"s": -0.002, "p": -0.005}, "isotropic_a_MHz": {"HSE06": -8.47, "DD-PBE0": -7.26, "r²SCAN": -6.89, "PBEsol": -4.18}, "core's_part_of_a_in_HSE06_MHz": 0.36, "axial_b_MHz": {"HSE06": -0.46, "DD-PBE0": -0.39, "r²SCAN": -0.36, "PBEsol": -0.28}, "principal_values_in_HSE06_MHz": [-9.39, -8.01, -8.01], "axis_of_b_in_HSE06": "0.58 -0.58 0.58"}, {"nucleus": "¹³C", "count": 6, "place_Å": "0.03 -1.86 -1.77", "from_the_nearest_atom_with_the_most_spin_Å": 1.47, "neighbours": "4 C at 1.47 to 1.56 Å", "spin_on_each_atom": {"HSE06": 0.009, "DD-PBE0": 0.011, "r²SCAN": 0.009, "PBEsol": 0.017}, "spin_in_its_sphere_in_HSE06": {"s": -0.002, "p": 0.001}, "isotropic_a_MHz": {"HSE06": -7.39, "DD-PBE0": -6.73, "r²SCAN": -6.33, "PBEsol": -5.03}, "core's_part_of_a_in_HSE06_MHz": -0.36, "axial_b_MHz": {"HSE06": 1.28, "DD-PBE0": 1.32, "r²SCAN": 1.38, "PBEsol": 1.36}, "principal_values_in_HSE06_MHz": [-9.27, -8.08, -4.83], "axis_of_b_in_HSE06": "0.07 0.76 0.65"}, {"nucleus": "¹³C", "count": 3, "place_Å": "-1.81 -0.09 -1.80", "from_the_nearest_atom_with_the_most_spin_Å": 1.53, "neighbours": "4 C at 1.50 to 1.60 Å and 1 Mg at 1.99 Å", "spin_on_each_atom": {"HSE06": 0.004, "DD-PBE0": 0.005, "r²SCAN": 0.004, "PBEsol": 0.009}, "spin_in_its_sphere_in_HSE06": {"s": -0.002, "p": -0.002}, "isotropic_a_MHz": {"HSE06": -6.41, "DD-PBE0": -5.88, "r²SCAN": -5.59, "PBEsol": -4.55}, "core's_part_of_a_in_HSE06_MHz": 0.01, "axial_b_MHz": {"HSE06": 1.08, "DD-PBE0": 1.1, "r²SCAN": 1.14, "PBEsol": 1.07}, "principal_values_in_HSE06_MHz": [-7.59, -7.4, -4.24], "axis_of_b_in_HSE06": "0.70 0.13 0.70"}], "zero_field_splitting": {"about": "It's for H = D(Sz² − S(S+1)/3) + E(Sx² − Sy²), and has only the electrons' magnetic dipole interaction, in one spin-polarised determinant. That leaves out spin–orbit coupling, which matters beside heavier atoms, or where two spins share one atom or a diatomic. It isn't corrected for spin contamination, which can change it by tens of per cent. A D or an E under about 150 MHz can be wholly the supercell's, and where E is near D/3, D's sign means little. Unless symmetry makes it zero, a small E beside a large D is rough, and is given only as a bound. It missed its check against 8 measured centres in diamond, SiC and h-BN: HSE06's median error in D's size was 42%, with 6 too large, and PBEsol's was 23%.", "D_MHz": {"HSE06": 2075, "DD-PBE0": 1959, "r²SCAN": 1905, "PBEsol": 1645}, "size_of_E_MHz": {"HSE06": 0, "DD-PBE0": 0, "r²SCAN": 0, "PBEsol": 0}, "axis_in_HSE06": "0.58 -0.58 0.58"}, "agreement_between_methods": {"about": "Each is against HSE06. The overlap is 1 − Σ|s − s′|/Σ(|s| + |s′|) over all atoms, and is 1 where their spins are the same. The counts and the mean are over the shells above that have a principal value of 5 MHz or more in HSE06, and the mean is of the changes' sizes, in the principal value whose axis lies nearest to that of HSE06's largest.", "DD-PBE0": {"overlap_of_the_atoms'_spins": 0.98, "shells_with_the_same_sign_of_a": "7 of 7", "same_strongest_shell": true, "mean_change_in_the_largest_principal_value_percent": 8}, "r²SCAN": {"overlap_of_the_atoms'_spins": 0.96, "shells_with_the_same_sign_of_a": "7 of 7", "same_strongest_shell": true, "mean_change_in_the_largest_principal_value_percent": 12}, "PBEsol": {"overlap_of_the_atoms'_spins": 0.9, "shells_with_the_same_sign_of_a": "7 of 7", "same_strongest_shell": true, "mean_change_in_the_largest_principal_value_percent": 29}}, "host_crystal": {"space_group": "Fd-3m", "primitive_cell_Å": ["0.0000 1.7799 -1.7799", "-1.7799 -1.7799 0.0000", "0.0000 1.7799 1.7799"], "supercell_matrix": [[-3, 0, 3], [-3, 0, -3], [-3, -6, -3]], "nearest_image_Å": 10.7}, "run_times": ["a rough start in PBEsol or PBEsol+U, an HSE06 relaxation, and the couplings in HSE06 and then in the three other methods, in VASP (217 atoms): 4,167 s on 16 vCPUs (AMD EPYC).", "a rough start in PBEsol or PBEsol+U and an HSE06 relaxation of the other state, in VASP (217 atoms): 1,371 s on 16 vCPUs (Intel Xeon)."]}